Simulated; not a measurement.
{"formula": "TaNbGaB", "space_group": "P-3m1", "property": "orbital make-up of the electronic states", "method": {"name": "r²SCAN, with Löwdin's projections of the states", "program": "our DFT code", "known_error": "In our tests on 61 crystals, our DFT code and VASP agreed within 0.05 eV on a centre and 1 point on a share nine times in ten, but another choice of orbitals often changes a share by 10 to 60% of itself, and typically moves a centre by 0.1 eV, or by 0.3 for an early metal's d and 0.7 for a metal's p."}, "notes": ["Our DFT code projects the states on free atoms' orbitals, made orthogonal by Löwdin's method, and our own script averages over energy, so counts and shares are approximate.", "A shell's centre is the mean energy of the middle 80% of its filled states, over all its element's atoms, and its marks are the means around their 10% and 90% points. Its count includes its share of the bonds, so a formally empty shell has one too.", "Energies are from the Fermi level, and states are counted down to −17 eV. A shell may have gaps between its marks, so its centre is a mean and needn't be a level. Weight in a distant band can pull a mark far out, and the centre too.", "Densities of states are of both spins, and are converged to about 5%, except beside narrow peaks and in dips. Those at the Fermi level are averaged over about 0.1 eV, so beside a steep edge they take in its tail.", "The rest of the states lies in shells that aren't named, such as most elements' outer s, or in no orbital, as between the atoms. Most metals' empty p shells aren't projected on, so their neighbours' counts and shares take in part of that weight.", "These states are calculated without spin–orbit coupling, which would split Ta 5d."], "structure": {"cell": {"a": 3.195, "c": 13.562}, "sites": [["Ta", "2d", "1/3", "2/3", 0.0918], ["Nb", "2d", "1/3", "2/3", 0.4068], ["Ga", "2d", "1/3", "2/3", 0.7507], ["B", "1a", 0, 0, 0], ["B", "1b", 0, 0, 0.5]], "relaxed_in": "r²SCAN", "starting_structure": "a calculated one from the Open Quantum Materials Database"}, "values": {"filled_shells": {"Ta 5d": {"electrons_per_atom": 3.9, "centre_eV": -2.81, "lower_mark_eV": -6.6, "upper_mark_eV": -0.8}, "Nb 4d": {"electrons_per_atom": 4.1, "centre_eV": -2.54, "lower_mark_eV": -6.2, "upper_mark_eV": -0.7}, "Ga 4s": {"electrons_per_atom": 1.2, "centre_eV": -6.16, "lower_mark_eV": -8.6, "upper_mark_eV": -2.9}, "Ga 4p": {"electrons_per_atom": 2.1, "centre_eV": -2.68, "lower_mark_eV": -7.1, "upper_mark_eV": -1.0}, "B 2p": {"electrons_per_atom": 2.5, "centre_eV": -3.12, "lower_mark_eV": -5.3, "upper_mark_eV": -1.6}}, "states_at_the_fermi_level_per_eV_per_atom": 0.22, "mean_states_per_eV_per_atom_in_ranges_from_the_fermi_level": {"−1.5 to 0 eV": 0.5, "−0.3 to 0 eV": 0.22, "0 to 0.3 eV": 0.23, "0 to 1.5 eV": 0.38}, "shares_at_the_fermi_level_percent": {"Nb 4d": 42, "Ta 5d": 40, "Ga 4p": 12, "B 2p": 2, "Ga 4s": 1, "the rest": 3}, "states_at_the_fermi_level_per_eV_per_atom_of_its_element": {"Ta 5d": 0.36, "Nb 4d": 0.38, "Ga 4s": 0.006, "Ga 4p": 0.11, "B 2p": 0.022}}, "ground_state": {"method": "r²SCAN", "program": "our DFT code", "energy_above_hull_meV_per_atom": 116, "magnetic_order": "none"}, "notes_on_the_results": {"notes": ["Within 1.5 eV of the Fermi level the density of states, per eV and atom and averaged over about 0.1 eV, is highest (0.93) at −1.30 eV. Within 1.5 eV of the Fermi level it is lowest (0.21) at −0.10 eV."]}, "run_times": {"this_property": ["Our DFT code, r²SCAN single point with density of states (8 atoms, 507 k-points, 2,880-point k-mesh for the density of states): 27 s on 16 vCPUs (Intel Xeon)."]}}